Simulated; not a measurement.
{"formula": "Lu3Au3Sb4", "space_group": "I-43d", "property": "electric field gradients and quadrupole couplings", "method": {"name": "r²SCAN", "program": "dft", "known_error": "These runs use's own PAW data, which differ from the ground state's."}, "notes": ["The gradients are for atoms at rest. Vzz is the tensor's principal value of largest size. A coupling is the size of eQVzz/h, for the isotope's tabulated quadrupole moment Q (Stone, IAEA, INDC(NDS)-0833, 2021).", "Spin–orbit coupling is left out, which can move the gradients at and beside Lu, Au and Sb. In our tests it moved some heavy elements' by next to nothing, and Bi's in Bi₂Se₃ by over half."], "caution": "The crystal's structure or ground state is in some doubt; see the notes after the results.", "values": {"sites": {"Lu": {"Vzz_1e21_V_per_m2": 5.14, "asymmetry": 0.0, "isotope": "175Lu", "quadrupole_coupling_size_MHz": 434, "highest_NQR_line_MHz": 93.0}, "Au": {"Vzz_1e21_V_per_m2": 2.04, "asymmetry": 0.0, "Vzz_axis": "along ⟨100⟩", "isotope": "197Au", "quadrupole_coupling_size_MHz": 27.0, "highest_NQR_line_MHz": 13.5}, "Sb": {"Vzz_1e21_V_per_m2": -22.3, "asymmetry": 0.0, "isotope": "121Sb", "quadrupole_coupling_size_MHz": 292, "highest_NQR_line_MHz": 87.7}}}, "structure": {"cell": {"a": 9.793}, "sites": [["Lu", "12a", 0.375, 0, 0.25], ["Au", "12b", 0.875, 0, 0.25], ["Sb", "16c", 0.0888, 0.0888, 0.0888]], "relaxed_in": "r²SCAN", "starting_structure": "a calculated one from the Materials Project"}, "ground_state": {"method": "r²SCAN", "program": "dft", "energy_above_hull_meV_per_atom": 0, "magnetic_order": "none"}, "notes_on_the_results": {"notes": ["Among the atoms of Au, Vzz lies along 3 different directions.", "By Löwdin's projections in the DFT code, Au's d orbitals hold 9.56 electrons, and dxy + dx²−y² − (dxz + dyz)/2 − dz² is +0.03, with z along the axis of Vzz. These counts move charge from anions to cations, so they compare only between sites with like neighbours, and to about 0.03 electron. A positive imbalance makes Vzz more positive, but uneven p orbitals, which aren't counted, often outweigh it.", "The gradient at Au is less sure than the known error says. Those of linear gold(I) were 11 to 38% too small, and those of square-planar gold(III) up to 1.9 mm/s off, most of all where the measured one is near zero.", "The remaining notes are on the crystal's structure and ground state.", "Without spin–orbit coupling, a narrow gap in r²SCAN of a compound of Sb, Te, Hg or Tl can be too wide as well as too narrow."]}, "run_times": {"this_property": ["r²SCAN single point with electric field gradients (20 atoms, 5×5×5 k-mesh): 24 s on 4 vCPUs (Intel Xeon).", "r²SCAN single point (20 atoms, 5×5×5 k-mesh): 53 s on 4 vCPUs (AMD EPYC).", "Together these used 5.1 vCPU-minutes."]}}